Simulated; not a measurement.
{"formula": "SrMg3Pd", "space_group": "P2_1/m", "property": "orbital make-up of the electronic states", "method": {"name": "r²SCAN, with Löwdin's projections of the states", "program": "our DFT code", "known_error": "In our tests on 61 crystals, our DFT code and VASP agreed within 0.05 eV on a centre and 1 point on a share nine times in ten, but another choice of orbitals often changes a share by 10 to 60% of itself, and typically moves a centre by 0.1 eV, or by 0.3 for an early metal's d and 0.7 for a metal's p."}, "notes": ["Our DFT code projects the states on free atoms' orbitals, made orthogonal by Löwdin's method, and our own script averages over energy, so counts and shares are approximate.", "A shell's centre is the mean energy of the middle 80% of its filled states, over all its element's atoms, and its marks are the means around their 10% and 90% points. Its count includes its share of the bonds, so a formally empty shell has one too.", "Energies are from the Fermi level, and states are counted down to −12 eV. A shell may have gaps between its marks, so its centre is a mean and needn't be a level. Weight in a distant band can pull a mark far out, and the centre too.", "Densities of states are of both spins, and are converged to about 5%, except beside narrow peaks and in dips. Those at the Fermi level are averaged over about 0.1 eV, so beside a steep edge they take in its tail.", "The empty d shell of Sr is projected on for the shares, and not for the counts.", "The d shell of Sr is wide enough to take in part of the neighbours' states, so its weight at the Fermi level can be too high."], "caution": "Some of these results are doubtful; see the notes after them.", "structure": {"cell": {"a": 5.875, "b": 6.184, "c": 7.437, "beta": 112.92}, "sites": [["Sr", "2e", 0.0684, 0.25, 0.3735], ["Mg", "2e", 0.0406, 0.25, 0.8752], ["Mg", "4f", 0.4694, 0.5055, 0.2028], ["Pd", "2e", 0.6416, 0.25, 0.5325]], "relaxed_in": "r²SCAN", "starting_structure": "a calculated one from the Alexandria database"}, "values": {"filled_shells": {"Pd 4d": {"electrons_per_atom": 9.7, "centre_eV": -3.06, "lower_mark_eV": -3.7, "upper_mark_eV": -2.3}}, "states_at_the_fermi_level_per_eV_per_atom": 0.45, "mean_states_per_eV_per_atom_in_ranges_from_the_fermi_level": {"−1.5 to 0 eV": 0.41, "−0.3 to 0 eV": 0.43, "0 to 0.3 eV": 0.5, "0 to 1.5 eV": 0.49}, "shares_at_the_fermi_level_percent": {"Sr 4d": 31, "Pd 4d": 5, "the rest": 64}, "states_at_the_fermi_level_per_eV_per_atom_of_its_element": {"Sr 4d": 0.7, "Pd 4d": 0.11}}, "ground_state": {"method": "r²SCAN", "program": "our DFT code", "energy_above_hull_meV_per_atom": 57, "magnetic_order": "none"}, "notes_on_the_results": {"notes": ["Within 1.5 eV of the Fermi level the density of states, per eV and atom and averaged over about 0.1 eV, is highest (0.59) at +0.45 eV. Within 1.5 eV of the Fermi level it is lowest (0.36) at −1.00 eV.", "The rest of the states lies in shells that aren't named, such as most elements' outer s, or in no orbital, as between the atoms. At the Fermi level it is so large that the named shells are a poor description. Most metals' empty p shells aren't projected on, so their neighbours' counts and shares take in part of that weight."]}, "run_times": {"this_property": ["Our DFT code, r²SCAN single point with density of states, 2 runs (10 atoms, 210 k-points, 1,320-point k-mesh for the density of states): 33 to 35 s each on 16 vCPUs (AMD EPYC).", "Of these, the runs added for the analysis of the shells (methods run: r²SCAN) used 8.8 vCPU-minutes.", "Of these, the runs added for the analysis of the Fermi level (methods run: r²SCAN) used 9.3 vCPU-minutes.", "A calculation may also rest on runs that weren't added for it."]}}